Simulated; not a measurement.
{"formula": "K4ScNp3S8", "space_group": "R-3m", "property": "effective masses", "method": {"name": "r²SCAN+rVV10 without spin–orbit coupling or phonons, as the bare bands' conductivity masses, averaged over each edge's carriers at 300 K", "program": "The DFT code and BoltzTraP2 26.3.1", "known_error": "We have no test on magnets or on f bands, whose masses depend strongly on the functional."}, "notes": ["A carrier's mass is the harmonic mean over directions.", "The distance to the next band is the least at one k-point, among the states within 0.1 eV of the edge.", "A density-of-states mass is that of one band with both spins which would hold as many carriers.", "Spin–orbit coupling splits a degenerate valence top, and can make the holes' density-of-states mass lighter.", "The moments are held in their order, which a real crystal may have lost at 300 K. Another order, even of nearly the same energy, can halve or double a heavy mass.", "The calculated cell is nearly 4 copies of a smaller one. That folds the bands, so the next band can be the same one, brought from another wavevector.", "In reality an actinide's 5f bands are much changed by spin–orbit coupling and by correlation, which are left out, so the figures for any edge that is made of them are only a rough guide.", "The remaining notes are on the crystal's structure and ground state.", "A partly filled 5f shell has several states in r²SCAN, and a calculation can end in one that is up to 0.1 eV per atom above the lowest, with another gap and another ranking of the magnetic orders.", "The ground state's moments on neptunium are the spins alone, without the orbital moments that spin–orbit coupling brings. The real moments on neptunium, and their order, may be quite different, or they may vanish.", "r²SCAN puts the filled 5f levels of neptunium too high and the empty ones too low, so the real gap may be much wider than r²SCAN's.", "The ground state's two gaps alone don't show whether spin–orbit coupling has inverted the bands.", "With spin–orbit coupling a gap in r²SCAN+rVV10 is usually too narrow, unless the bands are inverted, so it needn't be nearer the real one than the gap without.", "r²SCAN+rVV10 can choose the wrong magnetic order, or give one to a crystal that really has none."], "caution": "Some of these results are doubtful; see the notes after them.", "values": {"electron_mass_mₑ": 0.55, "electron_masses_by_direction_mₑ": {"in the ab plane": 0.45, "along c": 0.98}, "electron_density_of_states_mass_mₑ": 0.34, "effective_density_of_conduction_states_at_300_K_per_cm3": 5e+18, "distance_to_the_next_conduction_band_of_its_spin_eV": 0.07, "distance_to_the_conduction_bottom_of_the_other_spin_eV": 0.35, "hole_mass_mₑ": 1.2, "hole_masses_by_direction_mₑ": {"in the ab plane": 0.84, "along c": 16}, "hole_density_of_states_mass_mₑ": 1.7, "effective_density_of_valence_states_at_300_K_per_cm3": 5.6e+19, "distance_to_the_next_valence_band_of_its_spin_eV": 0.0, "distance_to_the_valence_top_of_the_other_spin_eV": 2.21}, "structure": {"cell": {"a": 8.139, "c": 21.72}, "sites": [["K", "3a", 0, 0, 0], ["K", "9e", 0.5, 0, 0], ["Sc", "3b", 0, 0, 0.5], ["Np", "9d", 0.5, 0, 0.5], ["S", "6c", 0, 0, 0.2364], ["S", "18h", 0.1584, 0.8416, 0.5672]], "relaxed_in": "r²SCAN+rVV10", "starting_structure": "a calculated one from the Alexandria database"}, "ground_state": {"method": "r²SCAN+rVV10", "program": "dft", "energy_above_hull_meV_per_atom": 12, "magnetic_order": "ferromagnetic", "kind_of_order_is_decided_in_this_method": false}, "notes_on_the_results": {"notes": ["Spin–orbit coupling, which is left out, takes much of r²SCAN+rVV10's gap, so the real masses may be far from these, and even several times lighter.", "Two bands of one spin meet at the valence top, to within 5 meV.", "The gap of these bands, 0.35 eV, is well under HSE06's, 1.19, so their edges may be other states than the real ones, or have other shapes.", "The remaining notes are on the crystal's structure and ground state.", "The magnetic order is undecided, since the lowest states are too close to rank with confidence.", "The gap depends on the order: in r²SCAN+rVV10 and on the same k-points, another state, with opposed spins and no net moment, has a gap that is 0.13 eV wider."]}, "run_times": {"this_property": ["r²SCAN+rVV10 single point with band energies, 6 runs (16 atoms, 100 k-points, spin-polarised): from 88 s (bands at 19 k-points) to 5.1 min (bands at 320 k-points) on 16 vCPUs (Intel Xeon), summing to 23 min.", "BoltzTraP2, band interpolation and Boltzmann transport (16 atoms, 11 bands, 424 irreducible k-points): 8 s on 4 vCPUs (AMD EPYC).", "Together these used 6.2 vCPU-hours."]}}